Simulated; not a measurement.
{"formula": "In2WO4", "space_group": "P-3m1", "property": "core-level binding energy in X-ray photoemission", "of": {"line": "O 1s"}, "method": {"name": "r²SCAN+U (U = 3 eV on W) without the valence electrons' spin–orbit coupling, with a core electron taken out of one atom in a supercell of 84 atoms, and the valence electrons relaxed (ΔSCF)", "program": "dft", "known_error": "We have set no line with a U against a measurement. Without one, r²SCAN's own energies in crystals with a gap were usually too high, by up to 1.3 eV for a 1s line and 3.8 for others."}, "notes": ["The hole leaves the supercell charged. The DFT code adds 0.31 eV for its periodic images, with the electrons' permittivity of 4.6 to 5.2 that it gives in r²SCAN.", "Counted from the valence band's top, an energy tells as much of that top as of the atom's charge, and a spectrum that is counted from the Fermi level would lie higher.", "The sites of O are numbered as the structure lists them, and a value without a site is the mean over its atoms.", "The energies are the calculation's own, with no measured line to set their scale. In the supercell, the DFT code's search for a lower state of the electrons was off. Satellites, vibrations and surfaces are left out.", "The remaining notes are on the crystal's structure and ground state.", "In our tests on oxides, the gap in r²SCAN with a U missed measured ones by 0.5 eV on average, and was about as often too wide as too narrow."], "caution": "The crystal's structure or ground state is in some doubt; see the notes after the results.", "structure": {"cell": {"a": 6.162, "c": 8.229}, "sites": [["In", "1a", 0, 0, 0], ["In", "1b", 0, 0, 0.5], ["In", "2d", "1/3", "2/3", 0.1839], ["W", "2d", "1/3", "2/3", 0.6731], ["O", "2d", "1/3", "2/3", 0.454], ["O", "6i", 0.1766, 0.8234, 0.7461]], "relaxed_in": "r²SCAN+U (U = 3 eV on W)", "starting_structure": "a guess, made by putting other elements into another crystal's structure, and relaxing or resizing it with learned potentials"}, "values": {"binding_energy_from_the_valence_band_top_eV": 529.66, "binding_energy_from_the_valence_band_top_by_site_eV": {"O1": 529.87, "O2": 529.59}, "counted_from": "the valence band's top"}, "ground_state": {"method": "r²SCAN+U", "program": "dft", "energy_above_hull_meV_per_atom": 228, "magnetic_order": "none"}, "notes_on_the_results": {"notes": ["The same calculation in plain r²SCAN gives a mean of 529.70 eV.", "The remaining notes are on the crystal's structure and ground state.", "The lowest calculated mixture of competing phases rests on the fitted energy of W, with which that metal's compounds are usually off by 0.1 eV for each of its atoms, and seldom by over 0.3. Alloys and other metal-rich compounds of W are left out in r²SCAN+U, and one of them might lower the mixture."]}, "run_times": {"this_property": ["r²SCAN+U single point (14 atoms, 24 k-points): 9 s on 4 vCPUs (Intel Xeon).", "r²SCAN DFPT permittivity and Born charges with their ground state (14 atoms, 100 k-points, further k-points of its own for the field's response): 14 s on 16 vCPUs (AMD EPYC).", "pydefect, image-charge correction: 2 s on 4 vCPUs (AMD EPYC).", "r²SCAN+U ΔSCF core-level binding energy from a ground state and a spin-polarised core-hole run, 2 runs (84 atoms, 4 k-points): 96 s each on 16 vCPUs (AMD EPYC).", "r²SCAN single point (14 atoms, 24 k-points): 8 s on 4 vCPUs (Intel Xeon).", "r²SCAN ΔSCF core-level binding energy from a ground state and a spin-polarised core-hole run, 2 runs (84 atoms, 4 k-points): 61 to 76 s each on 16 vCPUs (AMD EPYC).", "Together these used 93 vCPU-minutes."]}}